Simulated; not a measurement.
{"formula": "Ba2ReO5(OH)", "space_group": "Cm", "property": "relaxed structure and formation energy", "method": {"name": "r²SCAN", "program": "dft", "known_error": "On oxides and halides in our tests, it missed measured formation enthalpies by 0.07 eV per atom and volumes by 1% on average. Its competing phases and elements may have used any of our builds. Put on one zero, their energies agreed within 0.13 meV per atom in nine of ten, but about one magnetic run in fifty ended in another state."}, "notes": ["A learned potential took the relaxation's first steps, and DFT finished it. No distortion of lower symmetry was looked for, except any that an order of spins or orbitals brings, so the crystal may be unstable against one.", "The values with spin–orbit coupling rest on a further run, with no atom moved. All the others leave it out.", "The hull is built from a list of measured and predicted phases of these elements, in the same method. Most of those were relaxed by a learned potential and then loosely by DFT, which in a few left the potential's cell as it was.", "In our tests the cohesive energies of 22 transition metals missed by 0.4 eV per atom on average, and a compound carries its elements' errors in proportion.", "A label such as O1 counts that element's sites, in the structure's order.", "The formation energy is relative to bcc Ba, hcp Re, O₂ molecules and H₂ molecules.", "Our list of phases has no other structure of this formula, so none was compared.", "The gap in r²SCAN is typically 20 to 30% too narrow, by our tests."], "structure": {"cell": {"a": 8.04, "b": 8.718, "c": 5.599, "beta": 131.96}, "sites": [["Ba", "4b", 0, 0.2391, 0], ["Re", "2a", 0.4991, 0, 0.4942], ["O", "2a", 0.1814, 0, 0.4023], ["O", "2a", 0.2842, 0, 0.049], ["O", "2a", 0.6287, 0, 0.9136], ["O", "2a", 0.7441, 0, 0.552], ["O", "4b", 0.4669, 0.2115, 0.482], ["H", "2a", 0.1749, 0, 0.5687]], "relaxed_in": "r²SCAN", "before_relaxation": {"source": "a calculated one from the Alexandria database", "space_group": "Cm", "cell": {"a": 8.251, "b": 8.87, "c": 5.66, "beta": 131.82}, "sites": [["Ba", "4b", 0, 0.2376, 0], ["Re", "2a", 0.4926, 0, 0.4907], ["O", "2a", 0.176, 0, 0.3934], ["O", "2a", 0.2845, 0, 0.0439], ["O", "2a", 0.6154, 0, 0.9082], ["O", "2a", 0.739, 0, 0.5585], ["O", "4b", 0.4572, 0.2107, 0.4738], ["H", "2a", 0.1787, 0, 0.5689]]}}, "values": {"formation_energy_eV_per_atom": -2.372, "energy_above_hull_meV_per_atom": 0, "cohesive_energy_eV_per_atom": 5.47, "band_gap_eV": 2.89, "gap_is_direct": false, "least_direct_gap_eV": 2.99, "density_g_per_cm3": 6.35, "volume_Å3_per_atom": 14.59, "magnetic_order": "none", "formation_energy_with_spin_orbit_eV_per_atom": -2.366, "band_gap_with_spin_orbit_eV": 2.86, "least_direct_gap_with_spin_orbit_eV": 2.95, "dimensions_of_bonding": 3, "is_polar": true, "nearest_neighbours_Å": {"O–H": 0.97, "Re–O": 1.77, "Ba–O": 2.67}, "neighbours": {"Ba": "12 O at 2.67 to 3.40 Å [distorted BaO₁₂ cuboctahedron]", "Re": "6 O (5 at 1.77 to 1.86 and 1 at 2.24 Å) [ReO₆ octahedron, uneven bonds, angles 78 to 100°]", "O1": "1 H at 0.97 Å, 1 Re at 2.24 Å and 4 Ba (2 at 2.67 and 2 at 3.39 Å)", "O2 and O5": "1 Re at 1.85 to 1.86 Å and 4 Ba at 2.76 to 3.20 Å", "O3 and O4": "1 Re at 1.77 to 1.82 Å and 4 Ba (2 at 2.67 to 2.82 and 2 at 3.24 to 3.40 Å)", "H": "1 O at 0.97 Å, facing 1 O at 2.20 Å (O–H···O 160°)"}, "shortest_distances_of_other_pairs_Å": {"Ba–Re": 3.59}, "lowest_mixture_of_other_formulas": [{"formula": "Ba16Re6O37", "space_group": "C2/m", "share_of_atoms": 0.454, "formation_energy_eV_per_atom": -2.635, "structure_is_from": "the Materials Project"}, {"formula": "BaRe2O8", "space_group": "P31m", "share_of_atoms": 0.296, "formation_energy_eV_per_atom": -2.205, "structure_is_by_analogy": true}, {"formula": "Ba(OH)2", "space_group": "P2_1/c", "share_of_atoms": 0.25, "formation_energy_eV_per_atom": -1.939, "structure_is_from": "the Materials Project"}], "energy_above_that_mixture_meV_per_atom": -39}, "notes_on_the_results": {"notes": ["Through its 12 O, Ba shares faces with 6 Ba and 4 Re, and corners with 12 Ba. Through its 6 O, Re shares faces with 8 Ba.", "The relaxed crystal is itself among the listed phases, one from Alexandria.", "No moments survive from a start with parallel spins.", "The band gap is indirect, from Γ to the zone-boundary point k = (1, 0, −0.5). The least direct gap lies at the zone-boundary point k = (1, 0, −0.5). Here k is in the reciprocal axes of the conventional cell."]}, "run_times": {"relaxation_and_ground_state": ["The learned potential PET-MAD, first guess at the structure, which DFT may not use (10 atoms): 12 s on 4 vCPUs (AMD EPYC).", "r²SCAN single point, 3 runs (10 atoms): from 10 s (48 k-points) to 31 s (252 k-points) on 4 vCPUs (Intel Xeon), summing to 72 s.", "r²SCAN relaxation (10 atoms, 4×4×4 k-mesh, 7 steps): 23 s on 4 vCPUs (Intel Xeon).", "r²SCAN single point with band energies, 2 runs (10 atoms, 4×4×4 k-mesh): 12 s (bands at 10 k-points) and 63 s (bands at 126 k-points) on 4 vCPUs (Intel Xeon).", "r²SCAN+SOC single point with band energies (10 atoms, 48 k-points, bands at 11 k-points): 15 s on 16 vCPUs (Intel Xeon).", "Together these used 16 vCPU-minutes."]}}